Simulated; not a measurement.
{"formula": "Ag2IBr", "space_group": "I-42d", "property": "electric field gradients and quadrupole couplings", "method": {"name": "r²SCAN+rVV10", "program": "dft", "known_error": "In our tests on 74 crystals, 83 quadrupole couplings of various elements lay typically 10% from the measured ones, and within 25% four times in five, though small ones can be far off."}, "notes": ["The gradients are for atoms at rest. Vzz is the tensor's principal value of largest size. A coupling is the size of eQVzz/h, for the isotope's tabulated quadrupole moment Q (Stone, IAEA, INDC(NDS)-0833, 2021).", "Spin–orbit coupling is left out, which can move the gradients at and beside I. In our tests it moved some heavy elements' by next to nothing, and Bi's in Bi₂Se₃ by over half.", "The remaining notes are on the crystal's structure and ground state.", "r²SCAN+rVV10 puts Cu's and Ag's filled d levels too high, so such a compound's gap is typically 1 to 2 eV too narrow, and can close.", "With spin–orbit coupling a gap in r²SCAN+rVV10 is usually too narrow, so it needn't be nearer the real one than the gap without."], "structure": {"cell": {"a": 6.302, "c": 12.904}, "sites": [["Ag", "8d", 0.2653, 0.25, 0.125], ["I", "4a", 0, 0, 0], ["Br", "4b", 0, 0, 0.5]], "relaxed_in": "r²SCAN+rVV10", "starting_structure": "a calculated one from the Alexandria database"}, "values": {"sites": {"Ag": {"Vzz_1e21_V_per_m2": -0.5, "asymmetry": 0.41}, "I": {"Vzz_1e21_V_per_m2": -1.26, "asymmetry": 0.0, "isotope": "127I", "quadrupole_coupling_size_MHz": 21.0, "highest_NQR_line_MHz": 6.3}, "Br": {"Vzz_1e21_V_per_m2": 2.59, "asymmetry": 0.0, "Vzz_axis": "along c", "isotope": "79Br", "quadrupole_coupling_size_MHz": 19.3, "highest_NQR_line_MHz": 9.67}}}, "ground_state": {"method": "r²SCAN+rVV10", "program": "dft", "energy_above_hull_meV_per_atom": 49, "magnetic_order": "none"}, "notes_on_the_results": {"notes": ["By Löwdin's projections, Br's p orbital along the axis of Vzz holds 1.85 electrons, and the two across it 1.86 each on average. These counts move charge from anions to cations, so they compare only between sites with like neighbours, and to about 0.03 electron. In our tests an imbalance of under 0.2 electron followed the gradient poorly."]}, "run_times": {"this_property": ["r²SCAN+rVV10 single point with electric field gradients (8 atoms, 147 k-points): 23 s on 4 vCPUs (Intel Xeon).", "r²SCAN+rVV10 single point (8 atoms, 147 k-points): 30 s on 4 vCPUs (AMD EPYC).", "Together these used 3.5 vCPU-minutes."]}}